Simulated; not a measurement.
{"formula": "CuPO3", "space_group": "C2/m", "property": "band gap", "method": {"name": "HSE06, without phonons or spin–orbit coupling, but for the values that name the coupling", "program": "dft", "known_error": "In our tests on 80 compounds of Cu or Ag, HSE06 missed the measured gap by 0.35 eV on average, and was usually too narrow."}, "notes": ["HSE06's band edges were sought on its k-mesh, at points where the ground state's bands lie at or near their edges, and where its own levels pointed to a narrower gap. So a place that symmetry doesn't fix is usually taken from those bands, and is only rough.", "Coordinates of k are in the reciprocal axes of the conventional cell.", "The remaining notes are on the crystal's structure and ground state.", "r²SCAN binds monovalent Cu in oxides too weakly against divalent Cu and the metal, by about 0.1 eV for each Cu atom in our test against measurement. So it makes Cu₂O unstable against CuO and Cu, though the real one is stable."], "caution": "The crystal's structure or ground state is in some doubt; see the notes after the results.", "values": {"band_gap_eV": 3.07, "gap_type": "indirect", "valence_top_at": "near k = (0.22, 1, 0.48)", "conduction_bottom_at": "Γ", "least_direct_gap_eV": 3.15, "least_direct_gap_at": "Γ", "band_gap_with_spin_orbit_eV": 3.06}, "structure": {"cell": {"a": 5.436, "b": 8.883, "c": 5.758, "beta": 84.55}, "sites": [["Cu", "4g", 0, 0.1474, 0], ["P", "4i", 0.3769, 0, 0.6808], ["O", "4i", 0.3286, 0, 0.4039], ["O", "8j", 0.201, 0.3552, 0.2009]], "relaxed_in": "r²SCAN", "starting_structure": "a calculated one from the Open Quantum Materials Database"}, "ground_state": {"method": "r²SCAN", "program": "dft", "energy_above_hull_meV_per_atom": 154, "band_gap_eV": 1.7, "magnetic_order": "none"}, "notes_on_the_results": {"notes": ["The gap with spin–orbit coupling is HSE06's, less the 0.01 eV that the coupling takes from the gap in r²SCAN on this structure.", "The remaining notes are on the crystal's structure and ground state.", "The crystal's relaxation moved far from the starting structure.", "Another structure of this formula, one from the Materials Project in space group R-3, lies 81 meV per atom below the crystal."]}, "run_times": {"this_property": ["HSE06 single point with band energies (10 atoms, 63 k-points, bands at 6 k-points): 17 s on 16 vCPUs (Intel Xeon).", "r²SCAN+SOC single point with band energies (10 atoms, 63 k-points, with a search for the band edges over many further k-points): 31 s on 16 vCPUs (Intel Xeon).", "Together these used 13 vCPU-minutes.", "Of these, the runs added for a study of the band edges with spin–orbit coupling (methods run: r²SCAN+SOC) used 8.3 vCPU-minutes.", "A calculation may also rest on runs that weren't added for it."]}}